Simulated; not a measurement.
{"formula": "CaV2(HPO4)(PO4)2", "space_group": "P2_1/c", "property": "relaxed structure and formation energy", "method": {"name": "r²SCAN+U (U = 1 eV on V)", "program": "dft", "known_error": "On oxides and halides with a U in our tests, it missed measured formation enthalpies by 0.03 eV per atom and volumes by 1% on average. Its competing phases and elements may have used any of our builds. Put on one zero, their energies agreed within 0.13 meV per atom in nine of ten, but about one magnetic run in fifty ended in another state."}, "notes": ["The hull is built from a list of measured and predicted phases of these elements, in the same method. Most of those were relaxed by a learned potential and then loosely by DFT, which in a few left the potential's cell as it was.", "The energies of the metals with a U, and of O₂, F₂ and Cl₂, each have a shift that is fitted to measured formation enthalpies.", "A label such as V1 counts that element's sites, in the structure's order.", "Our list of phases has no other structure of this formula, so none was compared.", "In our tests on oxides, the gap in r²SCAN with a U missed measured ones by 0.5 eV on average, and was about as often too wide as too narrow.", "r²SCAN+U can choose the wrong magnetic order, or give one to a crystal that really has none."], "caution": "Some of these results are doubtful; see the notes after them.", "structure": {"cell": {"a": 6.353, "b": 20.133, "c": 8.951, "beta": 133.67}, "sites": [["Ca", "4e", 0.2095, 0.0785, 0.064], ["V", "4e", 0.336, 0.0973, 0.7366], ["V", "4e", 0.345, 0.7093, 0.4079], ["H", "4e", 0.3292, 0.0672, 0.4166], ["P", "4e", 0.1435, 0.2488, 0.0848], ["P", "4e", 0.1637, 0.5496, 0.2832], ["P", "4e", 0.2931, 0.6231, 0.88], ["O", "4e", 0.0149, 0.1052, 0.7235], ["O", "4e", 0.0083, 0.7029, 0.3775], ["O", "4e", 0.0497, 0.5208, 0.3727], ["O", "4e", 0.0766, 0.7102, 0.1097], ["O", "4e", 0.0928, 0.0788, 0.4293], ["O", "4e", 0.3189, 0.6022, 0.727], ["O", "4e", 0.3225, 0.2017, 0.0726], ["O", "4e", 0.3397, 0.5001, 0.2743], ["O", "4e", 0.3536, 0.1995, 0.7657], ["O", "4e", 0.3783, 0.6934, 0.949], ["O", "4e", 0.3922, 0.6055, 0.4333], ["O", "4e", 0.5054, 0.5757, 0.0737]], "relaxed_in": "r²SCAN+U (U = 1 eV on V)", "before_relaxation": {"source": "a calculated one from the Materials Project", "space_group": "P2_1/c", "cell": {"a": 6.48, "b": 20.311, "c": 9.087, "beta": 134.08}, "sites": [["Ca", "4e", 0.2053, 0.0791, 0.0594], ["V", "4e", 0.3275, 0.097, 0.7324], ["V", "4e", 0.349, 0.7107, 0.4139], ["H", "4e", 0.341, 0.0563, 0.407], ["P", "4e", 0.1423, 0.248, 0.0808], ["P", "4e", 0.1636, 0.5505, 0.2815], ["P", "4e", 0.2988, 0.6219, 0.8829], ["O", "4e", 0.0102, 0.1059, 0.7238], ["O", "4e", 0.0123, 0.7029, 0.3844], ["O", "4e", 0.0402, 0.5218, 0.3643], ["O", "4e", 0.0753, 0.7113, 0.1142], ["O", "4e", 0.0836, 0.0797, 0.4313], ["O", "4e", 0.3213, 0.6001, 0.7307], ["O", "4e", 0.3239, 0.201, 0.0728], ["O", "4e", 0.3439, 0.5012, 0.2782], ["O", "4e", 0.3496, 0.2001, 0.7611], ["O", "4e", 0.3916, 0.6913, 0.9585], ["O", "4e", 0.3925, 0.6059, 0.4367], ["O", "4e", 0.4981, 0.5726, 0.0758]]}}, "values": {"formation_energy_eV_per_atom": -2.615, "energy_above_hull_meV_per_atom": 2, "band_gap_eV": 1.29, "gap_is_direct": false, "least_direct_gap_eV": 1.35, "density_g_per_cm3": 3.43, "volume_Å3_per_atom": 10.9, "magnetic_order": "antiferromagnetic", "kind_of_order_is_decided_in_this_method": true, "net_moment_μB_per_formula_unit": 0.0, "dimensions_of_bonding": 3, "is_polar": false, "nearest_neighbours_Å": {"H–O": 1.01, "P–O": 1.49, "V–O": 1.94, "Ca–O": 2.36}, "neighbours": {"Ca": "9 O (8 at 2.36 to 2.66 and 1 at 3.08 Å) [1 more O at 3.59 Å]", "V1 and V2": "6 O at 1.94 to 2.17 Å [VO₆ octahedron, uneven bonds, angles 80 to 106°]", "H": "1 O at 1.01 Å, facing 1 O at 1.60 Å (O–H···O 161°)", "P1, P2 and P3": "4 O at 1.49 to 1.58 Å", "O1, O6, O7 and O8": "1 P at 1.52 to 1.55 Å, 1 V at 1.97 to 2.00 Å (P–O–V 130 to 154°) and 1 Ca at 2.43 to 2.66 Å", "O2": "1 P at 1.53 Å, 1 V at 1.97 Å (P–O–V 136°) and 1 Ca at 3.08 Å", "O3": "1 P at 1.52 Å and 2 Ca at 2.36 and 2.38 Å", "O4, O5 and O10": "1 P at 1.49 to 1.53 Å and 1 V at 1.94 to 2.05 Å (P–O–V 145 to 155°)", "O9": "1 P at 1.58 Å and 2 V at 2.07 and 2.12 Å", "O11": "1 P at 1.58 Å, 2 V at 2.10 and 2.17 Å and 1 Ca at 2.57 Å", "O12": "1 H at 1.01 Å, 1 P at 1.58 Å and 1 Ca at 2.38 Å"}, "shortest_distances_of_other_pairs_Å": {"Ca–P": 3.05, "V–V": 3.23, "Ca–V": 3.55, "Ca–Ca": 3.76}, "lowest_mixture_of_other_formulas": [{"formula": "Ca2V(PO4)(P2O7)", "space_group": "P2_1/c", "share_of_atoms": 0.447, "formation_energy_eV_per_atom": -2.915, "structure_is_from": "the Materials Project"}, {"formula": "VPO4", "space_group": "Cmcm", "share_of_atoms": 0.316, "formation_energy_eV_per_atom": -2.574, "structure_is_from": "the Materials Project"}, {"formula": "VPO4·H2O", "space_group": "C2/c", "share_of_atoms": 0.237, "formation_energy_eV_per_atom": -2.11, "structure_is_by_analogy": true}], "energy_above_that_mixture_meV_per_atom": 2}, "notes_on_the_results": {"notes": ["DFT reaches this structure both by itself and after a learned potential has taken the relaxation's first steps. No distortion of lower symmetry was looked for, except any that an order of spins or orbitals brings, so the crystal may be unstable against one.", "Through its 9 O, Ca shares edges with 1 Ca, 2 V and 3 P, and corners with 3 V and 3 P. Through its 6 O, V1 shares edges with 1 Ca and 1 V, and corners with 2 Ca and 6 P. Through its 6 O, V2 shares edges with 1 Ca and 1 V, and corners with 1 Ca and 6 P. Through its 4 O, P1 shares an edge with 1 Ca, and corners with 5 V. Through its 4 O, P2 shares an edge with 1 Ca, and corners with 2 Ca and 4 V. Through its 4 O, P3 shares an edge with 1 Ca, and corners with 1 Ca and 3 V.", "The formation energy is relative to fcc Ca, V's fitted energy, H₂ molecules, black P (measured enthalpies usually start from red P or else from white P, which lies higher) and O₂'s fitted energy.", "The relaxed crystal is itself among the listed phases, one from the Materials Project, and the Materials Project or the COD lists a sample in its space group.", "Occupations of the d shells' natural orbitals, out of 1 for each spin, with U = 1 eV on V: V1, majority 0.99 × 2, 0.24, 0.19, 0.15 and minority 0.20, 0.17, 0.10, 0.06 × 2; V2, majority 0.99 × 2, 0.25, 0.19, 0.14 and minority 0.21, 0.18, 0.10, 0.06 × 2.", "The electrons with a U may settle in several states, and this is the lowest that a search found in this cell.", "The band gap is indirect, from Γ to the zone-boundary point k = (0.5, 0, −0.5). The least direct gap lies at the zone-boundary point k = (0.5, 0, −0.5). Here k is in the reciprocal axes of the conventional cell."]}, "run_times": {"relaxation_and_ground_state": ["The learned potential PET-OMat, first guess at the structure, which DFT may not use (76 atoms): 17 s on 4 vCPUs (AMD EPYC).", "r²SCAN+U single point, 57 runs: from 17 s (76 atoms, 12 k-points, light settings) to 4.3 min (76 atoms, 60 k-points, spin-polarised) on 16 vCPUs (AMD EPYC), summing to 48 min.", "r²SCAN+U search for the lowest filling of the orbitals, 3 runs (76 atoms, 6 k-points, spin-polarised, light settings): 66 s to 15 min each on 16 vCPUs (AMD EPYC), summing to 29 min.", "r²SCAN+U relaxation, 2 runs (76 atoms, spin-polarised, 8 steps): 57 s (9 k-points) and 69 s (12 k-points) on 16 vCPUs (AMD EPYC).", "r²SCAN+U single point with band energies, 2 runs (76 atoms, 60 k-points, spin-polarised): 2.4 min (bands at 10 k-points) and 3.5 min (bands at 47 k-points) on 16 vCPUs (AMD EPYC).", "Together these used 23 vCPU-hours."]}}